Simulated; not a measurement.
{"formula": "Cs2RbCu2Br6", "space_group": "P-1", "property": "relaxed structure and formation energy", "method": {"name": "r²SCAN+U+rVV10 (U = 3 eV on Cu)", "program": "dft", "known_error": "On oxides, oxysalts and halides of mono- and divalent Cu in our tests, each left out of the fit of its elements' energies, it missed measured formation enthalpies by 0.02 eV per atom on average. Its competing phases and elements may have used any of our builds. Put on one zero, their energies agreed within 0.13 meV per atom in nine of ten, but about one magnetic run in fifty ended in another state."}, "notes": ["A learned potential took the relaxation's first steps, and DFT finished it. No distortion of lower symmetry was looked for, except any that an order of spins or orbitals brings, so the crystal may be unstable against one.", "The hull is built from a list of measured and predicted phases of these elements, in the same method. Most of those were relaxed by a learned potential and then loosely by DFT, which in a few left the potential's cell as it was.", "The energies of the metals with a U, and of O₂, F₂ and Cl₂, each have a shift that is fitted to measured formation enthalpies.", "A label such as Br1 counts that element's sites, in the structure's order.", "The formation energy is relative to bcc Cs, bcc Rb, Cu's fitted energy and solid Br₂.", "Our list of phases has no other structure of this formula, so none was compared.", "Its gap is called direct or indirect in the zone of the magnetic cell, which is twice as large as the crystal's primitive cell and folds its bands.", "r²SCAN+U+rVV10 can choose the wrong magnetic order, or give one to a crystal that really has none."], "caution": "Some of these results are doubtful; see the notes after them.", "values": {"formation_energy_eV_per_atom": -1.303, "energy_above_hull_meV_per_atom": 48, "band_gap_eV": 0.35, "gap_is_direct": false, "least_direct_gap_eV": 0.38, "density_g_per_cm3": 4.02, "volume_Å3_per_atom": 35.98, "magnetic_order": "antiferromagnetic", "kind_of_order_is_decided_in_this_method": true, "net_moment_μB_per_formula_unit": 0.0, "dimensions_of_bonding": 3, "is_polar": false, "nearest_neighbours_Å": {"Cu–Br": 2.39, "Rb–Br": 3.31, "Cs–Br": 3.58}, "neighbours": {"Cs": "8 Br at 3.58 to 3.92 Å and 1 Cu at 3.84 Å [2 more Br at 4.58 to 4.69 Å]", "Rb": "6 Br (2 at 3.31, 2 at 3.33 and 2 at 3.58 Å)", "Cu": "4 Br at 2.39 to 2.46 Å [CuBr₄ tetrahedron, angles 101 to 127°]", "Br1": "2 Cu at 2.40 and 2.46 Å (78° apart), 1 Rb at 3.58 Å and 2 Cs at 3.86 and 3.92 Å", "Br2": "1 Cu at 2.39 Å, 1 Rb at 3.31 Å and 3 Cs (1 at 3.63, 1 at 3.67 and 1 at 3.89 Å)", "Br3": "1 Cu at 2.41 Å, 1 Rb at 3.33 Å and 3 Cs (1 at 3.58, 1 at 3.68 and 1 at 3.75 Å)"}, "shortest_distances_of_other_pairs_Å": {"Cu–Cu": 3.06}, "lowest_mixture_of_other_formulas": [{"formula": "CsCuBr3", "space_group": "C222_1", "share_of_atoms": 0.455, "formation_energy_eV_per_atom": -1.125, "structure_is_from": "the Materials Project"}, {"formula": "Rb2CuBr3", "space_group": "Pnma", "share_of_atoms": 0.273, "formation_energy_eV_per_atom": -1.514, "structure_is_from": "the Materials Project"}, {"formula": "Cs3Cu2Br5", "space_group": "Pnma", "share_of_atoms": 0.227, "formation_energy_eV_per_atom": -1.463, "structure_is_from": "the Materials Project"}, {"formula": "CsBr", "space_group": "Pm-3m", "share_of_atoms": 0.045, "formation_energy_eV_per_atom": -2.06, "structure_is_from": "the Materials Project"}], "energy_above_that_mixture_meV_per_atom": 48}, "structure": {"cell": {"a": 7.083, "b": 7.271, "c": 8.853, "alpha": 104.23, "beta": 100.71, "gamma": 110.25}, "sites": [["Cs", "2i", 0.4334, 0.6823, 0.2957], ["Rb", "1a", 0, 0, 0], ["Cu", "2i", 0.1663, 0.562, 0.6626], ["Br", "2i", 0.0442, 0.2592, 0.4131], ["Br", "2i", 0.15, 0.3993, 0.8662], ["Br", "2i", 0.4792, 0.1757, 0.2605]], "relaxed_in": "r²SCAN+U+rVV10 (U = 3 eV on Cu)", "before_relaxation": {"source": "a calculated one from the Alexandria database", "space_group": "C2/m", "cell": {"a": 13.848, "b": 7.614, "c": 9.683, "beta": 115.54}, "sites": [["Cs", "4i", 0.1995, 0, 0.6956], ["Rb", "2a", 0, 0, 0], ["Cu", "4i", 0.4583, 0, 0.2557], ["Br", "4i", 0.273, 0, 0.1203], ["Br", "8j", 0.0675, 0.2491, 0.3252]]}}, "notes_on_the_results": {"notes": ["The crystal's relaxation began in space group C2/m with 11 atoms in the primitive cell, and didn't keep that symmetry.", "Through its 4 Br, Cu shares an edge with 1 Cu. That count leaves out Cs and Rb.", "Occupations of the d shells' natural orbitals, out of 1 for each spin, with U = 3 eV on Cu: Cu, majority 1.00 × 4, 0.99 and minority 1.00 × 3, 0.99, 0.76.", "The electrons with a U may settle in several states, and this is the lowest that a search found in this cell.", "Where a spin is spread over several atoms, as here, the gap in r²SCAN+U+rVV10 was mostly from a tenth to nearly all of HSE06's in our tests."]}, "run_times": {"relaxation_and_ground_state": ["The learned potential PET-MAD, first guess at the structure, which DFT may not use (11 atoms): 11 s on 4 vCPUs (AMD EPYC).", "r²SCAN+U+rVV10 single point, 3 runs (11 atoms): from 23 s (3×3×3 k-mesh, spin-polarised) to 37 s (48 k-points, light settings) on 4 vCPUs (Intel Xeon), summing to 85 s.", "r²SCAN+U+rVV10 single point, 64 runs: from 7 s (11 atoms, 45 k-points, spin-polarised, light settings) to 2.0 min (44 atoms, 16 k-points, spin-polarised, light settings) on 16 vCPUs, summing to 23 min.", "r²SCAN+U+rVV10 search for the lowest filling of the orbitals, 4 runs (spin-polarised, light settings): from 71 s to 7.1 min (both of those: 11 atoms, 8 k-points) on 4 vCPUs (Intel Xeon), summing to 20 min.", "r²SCAN+U+rVV10 search for the lowest filling of the orbitals, 2 runs (4 k-points, spin-polarised, light settings): 12 s (22 atoms) and 52 s (44 atoms) on 16 vCPUs (Intel Xeon).", "r²SCAN+U+rVV10 relaxation, 16 runs (spin-polarised): from 44 s (22 atoms, 60 k-points, 7 steps) to 38 min (44 atoms, 72 k-points, 24 steps) on 16 vCPUs, summing to 64 min.", "r²SCAN+U+rVV10 relaxation, 8 runs (spin-polarised): from 58 s (22 atoms, 24 k-points, 7 steps) to 4.6 min (22 atoms, 60 k-points, 2 steps) on 16 vCPUs (Intel Xeon), summing to 23 min.", "r²SCAN+U+rVV10 single point, 3 runs: from 46 s (11 atoms, 48 k-points, light settings) to 94 s (22 atoms, 18 k-points, spin-polarised) on 4 vCPUs (Intel Xeon), summing to 3.5 min.", "r²SCAN+U+rVV10 single point, 34 runs (spin-polarised): from 8 s (11 atoms, 48 k-points, light settings) to 2.6 min (22 atoms, 32 k-points, light settings) on 16 vCPUs (Intel Xeon), summing to 18 min.", "r²SCAN+U+rVV10 single point with band energies, 2 runs (22 atoms, 60 k-points, spin-polarised): 92 s (bands at 112 k-points) and 1.9 min (bands at 38 k-points) on 16 vCPUs (Intel Xeon).", "Together these used 37 vCPU-hours."]}}